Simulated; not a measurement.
{"formula": "NbAl3", "space_group": "I4/mmm", "property": "relaxed structure and ground state", "method": {"name": "revPBE+D3", "program": "dft", "in_general": "The crystal is relaxed with density functional theory in a plane-wave PAW code, using revPBE+D3, with spin. That is revPBE, a GGA functional, with the D3(BJ) correction for dispersion forces. DFT starts from a learned potential's guess (PET-MAD or PET-OMat) where that lies near the starting structure, and from the starting structure too where the guess goes far. A few collinear magnetic orders are tried wherever a moment survives, and the relaxation keeps the starting symmetry unless such an order lowers it. All this is at 0 K, for perfectly ordered crystals, without zero-point energy, spin–orbit coupling or a Hubbard U."}, "values": {"volume_Å3_per_atom": 15.13, "density_g_per_cm3": 4.77, "formation_energy_eV_per_atom": -0.444, "band_gap_eV": 0.0, "magnetic_order": "none"}, "structure": {"cell": {"a": 3.784, "c": 8.456}, "sites": [["Nb", "2a", 0, 0, 0], ["Al", "2b", 0, 0, 0.5], ["Al", "4d", 0, 0.5, 0.25]], "relaxed_in": "revPBE+D3", "starting_structure": "a calculated one from the Materials Project", "before_relaxation": {"space_group": "I4/mmm", "cell": {"a": 3.834, "c": 8.585}, "sites": [["Nb", "2a", 0, 0, 0], ["Al", "2b", 0, 0, 0.5], ["Al", "4d", 0, 0.5, 0.25]]}}, "notes_on_the_results": {"notes": ["Relaxed NbAl₃: space group I4/mmm, 4 atoms in the primitive cell, 15.13 Å³ per atom, 4.77 g/cm³", "Neighbours: Nb has 12 Al (4 at 2.68 and 8 at 2.84 Å) [cuboctahedron]. Al1 has 4 Nb at 2.68 Å and 8 Al at 2.84 Å [cuboctahedron]. Al2 has 8 Al (4 at 2.68 and 4 at 2.84 Å) and 4 Nb at 2.84 Å [cuboctahedron]. The shortest Nb–Nb distance is 3.78 Å.", "Formation energy: −0.444 eV per atom, from bcc Nb (space group Im-3m) and fcc Al (space group Fm-3m).", "Magnetism: no moments survive from a start with parallel spins.", "Band gap (revPBE+D3): none, as the valence and conduction bands overlap, by at least 0.36 eV. The density of states at the Fermi level, averaged over about 0.1 eV, is 0.14 per eV per atom."]}, "run_times": {"this_calculation": ["revPBE+D3 single point, 3 runs (4 atoms): from 3 s (147 k-points, spin-polarised) to 5 s (600 k-points, spin-polarised, light settings) on 4 vCPUs (AMD EPYC), summing to 12 s.", "revPBE+D3 relaxation (4 atoms, 600 k-points, 6 steps): 10 s on 4 vCPUs (AMD EPYC).", "revPBE+D3 relaxation (4 atoms, 3,888 k-points, 5 steps): 20 s on 16 vCPUs (Intel Xeon).", "revPBE+D3 single point with band energies, 4 runs (4 atoms, 864 k-points): from 4 s (bands at 20 k-points) to 9 s (bands at 992 k-points) on 4 vCPUs (AMD EPYC), summing to 23 s.", "s-dftd3, D3 dispersion energies at several volumes (4 atoms): 1 s on 4 vCPUs (AMD EPYC).", "Together these used 8.4 vCPU-minutes."]}}